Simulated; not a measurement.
{"material": "amorphous SiO₂/largely crystalline HfO₂ with an oxide layer of 50% Ba and 50% In", "family": "dipole layers between amorphous silica and largely crystalline hafnia", "design": {"dopant": "In", "codopant": "Ba", "share": 50}, "added_cations_1e14_per_cm2": {"Ba": 3.63, "In": 3.63}, "method": "Learned potentials made this structure. NEP89 quenched the two films, and PET-MAD relaxed them, and then, with every mass set to 25 u, melted the middle of the stack at 5000 K, held it at 3200 K for 4.5 ps, cooled it to 1400 K in 9 ps and then to 100 K, and relaxed it. r²SCAN at 500 eV (PAW, Γ point, dipole correction) then relaxed it for up to 12 steps, towards 0.12 eV/Å. Atoms tagged 0 stayed where the potentials put them, and those tagged 2 moved as one body. The undoped stacks' and crystalline oxides' values were calculated beforehand in the DFT code, with the same PAW files. A threshold shift is the vacuum step of a blank, which is the same stack with a layer of HfO₂, less this stack's.", "check_against_measurements": "This method missed its check: for six elements, differences between mean shifts were 0.32 V off, where 0.25 was allowed and predicting no change gives 0.44. That supports a large change's direction, and not its size. The other quantities are unchecked. No measured shift was compared for Ba. No measured shift was compared for In.", "limits": "There is no silicon channel, gate metal or fixed charge, and the layer was put at the interface by hand. The potentials have no explicit long-range electrostatics. PET-MAD's energies favour large dipoles more than r²SCAN's do, so it probably exaggerates differences between layers. The slab's free faces can set its gap. The melt's height is fixed by an assumed volume for each oxide, which the added thickness mostly repeats.", "note": "This is one small glass. Its step scatters from glass to glass by 0.6 to 1.2 V, depending on the layer, so only the mean of many is a prediction. A state's shares are as the DFT code divides it among the atoms, and another division would give other shares.", "zero_of_the_shifts": "The blank only adds HfO₂ to HfO₂, which should shift nothing, yet its vacuum step lies 0.26 ± 0.05 V from that of the stack with no layer, for an unknown cause. So the zero of these shifts is unsure by about that much, and those from the blank were mostly more negative than the measured ones.", "threshold_shift_of_all_cells_V": {"mean": -0.942, "standard_error": 0.076, "cells": 127, "mean_from_the_stack_with_no_layer": -0.672}, "r2SCAN": {"vacuum_step_hafnia_less_silica_eV": 0.126, "slab_gap_eV": 2.419, "highest_filled_state_shares": {"O": 0.94, "Si": 0.0, "Hf": 0.04, "Ba": 0.0, "In": 0.02}, "lowest_empty_state_shares": {"O": 0.54, "Si": 0.09, "Hf": 0.0, "Ba": 0.02, "In": 0.34}, "threshold_shift_V": -1.765, "largest_force_left_eV_per_angstrom": 0.114, "dopants": {"Ba": {"effective_coordination_number": 5.33, "oxygen_bond_angstrom": 2.694, "share_of_its_oxygens_on_Si": 0.48, "share_of_its_oxygens_on_Hf": 0.52}, "In": {"effective_coordination_number": 4.38, "oxygen_bond_angstrom": 2.119, "share_of_its_oxygens_on_Si": 0.59, "share_of_its_oxygens_on_Hf": 0.41}}, "Si_O_Si_bridges": 41, "oxygens_on_one_Si": 14, "O_O_bonds": 0}, "HSE06_on_that_structure": {"vacuum_step_hafnia_less_silica_eV": 0.067, "slab_gap_eV": 3.46}, "structure_from_the_learned_potentials": {"cell_angstrom": [10.5, 10.5, 29.0], "elements": "O O Si O Si O Si O O O O Si O Si O O Si O O O O O O Si O O O O Si O O O Si Si Si O O Si O O Si O Si O O Si Si O O Si O Si Si O Si Si O O O O O O O O O O O Si O O Si Si O O Hf Hf O O O Hf Hf O O O O Hf Hf O Hf O Hf Hf O O O O O O O Hf Hf O O O O O O O O O Hf Hf O O O Hf Hf O O Hf O Hf O O O O Hf O Hf Hf O Hf Hf O O O O O Hf O Hf O O O Ba O O Ba In In O Ba O In O O O Ba O O In O", "tags": "000011001110110101010000001100001000010110110011101011110100011001001010111221221112122122212111212211112111122112121222212221112221122212121221111111111111111111", "positions_angstrom": [[2.664, 7.051, 7.282], [5.564, 3.476, 7.754], [6.219, 0.589, 6.783], [2.446, 10.055, 8.693], [4.928, 7.372, 13.631], [6.537, 0.48, 10.506], [6.163, 3.412, 6.253], [1.375, 8.033, 5.249], [7.007, 10.263, 13.106], [6.808, 6.707, 9.863], [0.269, 7.63, 11.954], [8.824, 4.387, 7.071], [3.765, 8.442, 13.934], [6.117, 3.412, 11.053], [7.292, 1.156, 7.896], [0.403, 5.229, 10.729], [5.41, 6.345, 5.76], [3.858, 6.798, 9.814], [6.736, 7.254, 5.45], [0.532, 10.3, 10.142], [0.376, 8.959, 7.501], [8.032, 5.595, 7.751], [9.531, 3.603, 8.311], [0.558, 3.048, 8.333], [3.46, 4.846, 8.332], [6.916, 9.828, 6.049], [6.213, 4.953, 11.638], [7.157, 2.974, 9.909], [0.179, 8.973, 5.902], [4.008, 6.889, 5.065], [3.392, 2.081, 8.354], [5.607, 4.732, 5.436], [1.028, 3.721, 11.115], [7.649, 8.38, 6.241], [3.836, 6.4, 8.209], [9.908, 4.815, 5.93], [5.872, 1.86, 5.786], [10.12, 0.885, 11.054], [5.21, 6.528, 7.358], [1.242, 7.813, 9.647], [1.216, 0.044, 19.324], [7.77, 8.082, 7.851], [6.736, 6.555, 11.47], [9.358, 7.002, 9.639], [9.162, 8.438, 5.603], [3.307, 0.58, 7.731], [8.009, 6.819, 8.797], [9.736, 0.053, 12.347], [9.673, 8.476, 18.1], [0.934, 4.253, 5.825], [2.315, 4.058, 12.0], [4.21, 3.451, 8.617], [7.471, 1.401, 9.517], [6.16, 2.344, 12.256], [1.027, 9.284, 8.943], [6.04, 0.649, 12.118], [0.987, 2.714, 5.203], [4.646, 3.559, 10.245], [1.383, 4.032, 7.354], [1.86, 5.415, 5.192], [4.829, 0.07, 7.479], [1.398, 3.082, 9.67], [9.006, 1.187, 9.917], [2.594, 0.757, 6.276], [7.766, 3.491, 6.272], [5.486, 7.466, 12.037], [0.278, 0.039, 5.396], [2.464, 6.873, 5.662], [8.051, 6.907, 12.26], [0.528, 1.597, 7.585], [0.184, 6.857, 10.558], [1.073, 1.298, 6.055], [4.686, 1.894, 18.145], [9.93, 5.322, 18.353], [8.601, 5.285, 19.842], [2.487, 8.735, 23.514], [1.017, 8.738, 22.12], [8.965, 8.292, 14.753], [8.988, 8.746, 21.913], [2.489, 1.733, 23.513], [10.242, 9.09, 16.162], [10.284, 10.491, 20.146], [7.032, 8.678, 18.274], [1.342, 10.486, 23.934], [5.734, 10.32, 16.368], [2.488, 5.231, 23.511], [10.405, 3.484, 22.398], [2.286, 3.45, 19.815], [7.742, 5.236, 23.498], [3.786, 6.983, 23.884], [5.151, 6.985, 22.408], [3.513, 1.817, 19.784], [3.785, 10.484, 23.889], [7.484, 7.015, 20.161], [7.171, 3.468, 16.447], [1.942, 5.229, 18.094], [8.988, 1.735, 21.916], [9.786, 1.846, 18.312], [1.02, 5.233, 22.115], [5.149, 10.485, 22.411], [3.384, 5.148, 19.718], [4.4, 8.306, 18.132], [4.859, 10.414, 20.05], [10.347, 3.482, 16.447], [3.734, 8.739, 21.928], [4.129, 5.921, 13.478], [10.056, 7.039, 20.274], [4.816, 3.506, 20.237], [1.611, 9.103, 18.622], [6.263, 8.736, 22.114], [5.152, 3.484, 22.408], [0.608, 3.486, 18.394], [10.063, 3.521, 20.237], [6.266, 1.733, 22.121], [7.507, 3.533, 19.819], [10.407, 6.985, 22.396], [3.396, 8.685, 19.825], [9.038, 6.988, 23.866], [6.595, 10.483, 23.933], [7.74, 8.736, 23.5], [8.991, 5.237, 21.913], [5.969, 6.994, 18.702], [1.341, 3.485, 23.934], [9.037, 10.488, 23.876], [3.738, 1.732, 21.927], [2.421, 0.024, 20.43], [8.588, 8.698, 19.767], [0.72, 7.238, 16.488], [7.743, 1.734, 23.504], [10.403, 10.488, 22.401], [3.786, 3.48, 23.884], [6.055, 0.009, 18.352], [8.59, 1.761, 19.837], [6.266, 5.236, 22.114], [6.596, 3.488, 23.929], [1.344, 6.982, 23.929], [4.806, 6.964, 20.323], [9.036, 3.487, 23.869], [0.72, 6.986, 18.535], [3.737, 5.231, 21.927], [6.178, 3.518, 18.217], [1.019, 1.736, 22.119], [6.597, 6.987, 23.927], [7.638, 10.46, 20.001], [3.53, 0.278, 15.145], [0.166, 2.377, 11.616], [7.211, 1.636, 18.233], [3.1, 6.413, 16.007], [3.784, 5.388, 11.469], [8.745, 2.059, 16.491], [6.095, 7.485, 14.747], [8.757, 5.568, 15.951], [4.501, 0.324, 12.358], [7.084, 9.437, 15.091], [2.308, 6.951, 19.898], [4.718, 5.252, 18.152], [1.242, 10.025, 15.545], [2.984, 9.075, 11.53], [1.733, 1.381, 18.519], [8.728, 0.083, 15.989], [9.104, 8.654, 12.709], [7.242, 5.474, 18.182]]}, "structure_after_r2SCAN": {"cell_angstrom": [10.5, 10.5, 29.0], "elements": "O O Si O Si O Si O O O O Si O Si O O Si O O O O O O Si O O O O Si O O O Si Si Si O O Si O O Si O Si O O Si Si O O Si O Si Si O Si Si O O O O O O O O O O O Si O O Si Si O O Hf Hf O O O Hf Hf O O O O Hf Hf O Hf O Hf Hf O O O O O O O Hf Hf O O O O O O O O O Hf Hf O O O Hf Hf O O Hf O Hf O O O O Hf O Hf Hf O Hf Hf O O O O O Hf O Hf O O O Ba O O Ba In In O Ba O In O O O Ba O O In O", "tags": "000011001110110101010000001100001000010110110011101011110100011001001010111221221112122122212111212211112111122112121222212221112221122212121221111111111111111111", "positions_angstrom": [[2.664, 7.051, 7.282], [5.564, 3.476, 7.754], [6.219, 0.589, 6.783], [2.446, 10.055, 8.693], [4.813, 7.44, 13.54], [6.442, 0.552, 10.375], [6.163, 3.412, 6.253], [1.375, 8.033, 5.249], [6.808, 10.162, 12.857], [6.767, 6.685, 9.837], [0.127, 7.661, 11.972], [8.824, 4.387, 7.071], [3.731, 8.602, 13.742], [6.091, 3.429, 11.037], [7.292, 1.156, 7.896], [0.422, 5.258, 10.76], [5.41, 6.345, 5.76], [3.825, 6.805, 9.798], [6.736, 7.254, 5.45], [0.489, 10.35, 10.102], [0.376, 8.959, 7.501], [8.032, 5.595, 7.751], [9.531, 3.603, 8.311], [0.558, 3.048, 8.333], [3.46, 4.846, 8.332], [6.916, 9.828, 6.049], [6.142, 4.953, 11.644], [7.147, 3.044, 9.884], [0.179, 8.973, 5.902], [4.008, 6.889, 5.065], [3.392, 2.081, 8.354], [5.607, 4.732, 5.436], [1.0, 3.725, 11.12], [7.649, 8.38, 6.241], [3.836, 6.4, 8.209], [9.908, 4.815, 5.93], [5.872, 1.86, 5.786], [10.062, 0.926, 11.011], [5.21, 6.528, 7.358], [1.186, 7.84, 9.67], [0.456, 0.323, 18.698], [7.77, 8.082, 7.851], [6.669, 6.538, 11.446], [9.325, 6.979, 9.638], [9.162, 8.438, 5.603], [3.307, 0.58, 7.731], [7.982, 6.811, 8.796], [9.578, 0.106, 12.261], [8.949, 8.619, 17.539], [0.934, 4.253, 5.825], [2.307, 3.995, 11.991], [4.21, 3.451, 8.617], [7.446, 1.469, 9.487], [6.176, 2.346, 12.217], [1.009, 9.305, 8.948], [5.911, 0.682, 11.972], [0.987, 2.714, 5.203], [4.62, 3.547, 10.235], [1.383, 4.032, 7.354], [1.86, 5.415, 5.192], [4.829, 0.07, 7.479], [1.382, 3.095, 9.673], [8.982, 1.257, 9.86], [2.594, 0.757, 6.276], [7.766, 3.491, 6.272], [5.457, 7.488, 11.98], [0.278, 0.039, 5.396], [2.464, 6.873, 5.662], [7.995, 6.845, 12.237], [0.528, 1.597, 7.585], [0.132, 6.878, 10.586], [1.073, 1.298, 6.055], [3.918, 2.082, 17.488], [9.192, 5.523, 17.741], [7.852, 5.528, 19.233], [1.716, 8.991, 22.892], [0.245, 8.994, 21.498], [8.574, 8.478, 14.55], [8.216, 9.002, 21.291], [1.718, 1.989, 22.891], [9.942, 9.386, 15.795], [9.527, 10.745, 19.509], [6.338, 8.937, 17.612], [0.57, 10.743, 23.312], [5.252, 10.643, 15.803], [1.717, 5.487, 22.889], [9.633, 3.741, 21.776], [1.546, 3.69, 19.221], [6.97, 5.493, 22.876], [3.015, 7.24, 23.262], [4.38, 7.242, 21.786], [2.769, 2.068, 19.16], [3.013, 10.74, 23.267], [6.718, 7.27, 19.529], [6.49, 3.692, 15.835], [1.227, 5.468, 17.541], [8.216, 1.992, 21.294], [9.024, 2.17, 17.728], [0.248, 5.49, 21.493], [4.377, 10.742, 21.789], [2.659, 5.4, 19.101], [3.687, 8.632, 17.513], [4.106, 10.684, 19.481], [9.779, 3.685, 15.824], [2.962, 8.996, 21.306], [3.94, 6.04, 13.357], [9.282, 7.252, 19.687], [4.059, 3.743, 19.585], [0.824, 9.439, 17.871], [5.492, 8.993, 21.493], [4.381, 3.741, 21.786], [-0.094, 3.731, 17.795], [9.303, 3.783, 19.644], [5.494, 1.99, 21.499], [6.735, 3.809, 19.234], [9.635, 7.242, 21.775], [2.66, 8.956, 19.204], [8.267, 7.245, 23.244], [5.824, 10.74, 23.311], [6.969, 8.993, 22.878], [8.22, 5.494, 21.291], [5.261, 7.252, 18.058], [0.57, 3.742, 23.313], [8.265, 10.744, 23.254], [2.966, 1.988, 21.305], [1.651, 0.258, 19.798], [7.851, 8.934, 19.156], [0.081, 7.437, 15.984], [6.971, 1.991, 22.882], [9.632, 10.744, 21.779], [3.014, 3.737, 23.262], [5.355, 0.292, 17.824], [7.829, 2.049, 19.239], [5.494, 5.493, 21.492], [5.825, 3.745, 23.307], [0.572, 7.239, 23.307], [4.058, 7.246, 19.673], [8.264, 3.743, 23.247], [-0.035, 7.143, 17.989], [2.966, 5.488, 21.306], [5.476, 3.808, 17.58], [0.248, 1.993, 21.497], [5.826, 7.244, 23.306], [6.886, 10.706, 19.367], [3.077, 0.794, 14.805], [0.109, 2.407, 11.603], [6.458, 1.935, 17.669], [2.436, 6.981, 15.526], [3.703, 5.385, 11.418], [8.102, 2.352, 15.863], [5.911, 7.491, 14.71], [8.164, 5.852, 15.293], [4.342, 0.513, 12.12], [6.748, 9.564, 14.958], [1.565, 7.251, 19.279], [3.993, 5.527, 17.538], [1.039, 9.907, 14.888], [2.929, 9.127, 11.472], [0.979, 1.648, 17.884], [8.404, 0.352, 15.55], [8.88, 8.732, 12.566], [6.519, 5.71, 17.566]]}, "run_times": ["melt and quench of 2 cells with the learned potential PET-MAD, 64 runs (162 atoms): 2,210 to 11,181 s each on 4 vCPUs (AMD EPYC, Intel Xeon).", "r²SCAN relaxation, 127 runs (162 atoms): 112 to 1,257 s each on 16 vCPUs (AMD EPYC, Intel Xeon).", "HSE06 single point, 4 runs (162 atoms): 539 to 985 s each on 16 vCPUs (AMD EPYC, Intel Xeon)."]}